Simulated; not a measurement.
{"reaction": "InFCl2 → InFCl + Cl", "what": "Loss of Cl from dichlorofluoroindium as a radical, in the gas", "about": "Each species is calculated as one uncharged molecule in vacuum, in its lowest form found, whatever its form in a real solid, liquid or vapour. Molecules are chosen to fill series, and some have never been made.", "series": ["Loss of Cl from MFCl2 as a radical, in the gas", "Loss of X from InFX2 as a radical, in the gas", "Loss of Cl from InCl2Z as a radical, in the gas", "Loss of Cl from InClₙF₃₋ₙ as a radical, in the gas"], "method": {"program": "The DFT code, in Gaussian basis sets, with all electrons and scalar relativity (X2C).", "structures": "Shapes, conformers and spins were searched with the learned potential OrbMol-v2. The lowest few of each spin were then relaxed in PBE0-D3(BJ), which also gave the harmonic vibrations. That used x2c-TZVPPall on C and H, and the energies' basis on other atoms.", "energies": "Single points on those structures, each with a search for lower electronic states, in x2c-TZVPPall (quadruple zeta from K on) with added diffuse functions, and with no counterpoise correction. Open shells are unrestricted, and so is a singlet where that lowers it. Each species has the spin that is lowest in ωB97M-V, which is the main method. ωB97M(2) is a double hybrid.", "CCSD(T)": "On restricted Hartree–Fock orbitals, in x2c-TZVPPall, plus MP2's change on going to x2c-QZVPPall with added diffuse functions. Hf to Hg instead have cc-pwCVTZ-PP and cc-pwCVQZ-PP, with core potentials. The valence is correlated, with any shells just under it, and the rest is frozen. It isn't extrapolated to a complete basis.", "thermal_terms": "An ideal gas at 1 bar, of rigid rotors with PBE0-D3(BJ)'s unscaled harmonic vibrations. The entropy of modes under about 100 cm⁻¹ is damped by Grimme's formula. Only one conformer counts, so entropies and free energies of floppy molecules are rough. All the methods share these terms, and the spin–orbit shift.", "charges_and_bond_orders": "Intrinsic charges and spin populations come from the DFT code's own form of intrinsic atomic orbitals, and bond orders are Wiberg–Mayer indices in similar orbitals.", "spin_orbit_coupling": "Its shift is that of self-consistent two-component PBE0, in a triple-zeta basis with spin–orbit core potentials on heavy atoms. A light degenerate radical has its first-order lowering instead, and a free F, Cl or Br atom has its hydride's shift plus that lowering (an atom's from the DFT code's built-in PBE atom)."}, "check_against_measurements": "This reaction counts as unchecked, as the check had too few cases like it. On 36 measured main-group bond enthalpies (nearly all to H, halogens or alkyls, and none of them to Ga or In), ωB97M-V is off by a mean of 10 kJ/mol (3.1%), and passes the marks that were set beforehand.", "check_of_the_search": "Of 139 random reactions that were searched again, with 2.5 times the effort and other random starts, 0 of 263 species and 2 of 32 saddles came out over 4 kJ/mol lower. The largest fall in a barrier was 41 kJ/mol (13%). The reaction enthalpies moved by a mean of 0.1 kJ/mol (0.04%). That leaves out 1 whose repeat hadn't ended.", "products_less_reactants": {"enthalpy_at_298_K_kJ_per_mol": {"ωB97M-V": 358.9, "PBE0-D3(BJ)": 349.4, "r²SCAN-D4": 350.0, "ωB97M(2)": 356.1, "CCSD(T)": 351.4}, "agreement": "The 5 values agree on its sign. They span 9 kJ/mol, or 3% of ωB97M-V's.", "its_parts_kJ_per_mol": {"ωB97M-V electronic energy": 364.8, "spin–orbit shift": -3.6, "PBE0-D3(BJ) zero-point energy": -4.2, "heating to 298 K": 1.8}, "PBE0-D3(BJ)_entropy_at_298_K_J_per_mol_K": 136, "ωB97M-V_Gibbs_energy_at_1_bar_kJ_per_mol": {"298 K": 318, "500 K": 290, "700 K": 262}, "D3(BJ)_dispersion's_part_of_PBE0's_value_kJ_per_mol": 3.8}, "the_broken_bond_in_PBE0-D3(BJ)": {"ligand": "Cl", "distances_Å": {"In–Cl": 2.287}, "bond_order": 0.95, "relaxed_force_constant_N_per_m": 238, "ligand's_intrinsic_charge_e": -0.34, "ligand's_Bader_charge_e": -0.53, "electronic_energy_to_part_the_unrelaxed_fragments_kJ_per_mol": 357, "their_relaxation_afterwards_kJ_per_mol": {"the rest": -3, "the ligand": 0}}, "ceilings_on_the_rate": {"method": "A rough ceiling, as no path was searched: the equilibrium constant, times the rate at which the two products would rejoin if every collision of hard spheres 5 Å across did so, and at most kT/h. A barrier to rejoining, a change of spin or the need to line up makes the real rate lower, perhaps by powers of ten. It's the forward rate alone, in the high-pressure limit, so a small molecule at a reactor's pressure can be far slower, and a surface far faster. The rates aren't checked against measurements, and an error of 10 kJ/mol changes one 8-fold at 300 °C. The methods share their entropies, whose error can be tenfold too, and isn't in the spread.", "200 °C": {"log10_of_the_rate_per_s": {"ωB97M-V": -22.6, "PBE0-D3(BJ)": -21.5, "r²SCAN-D4": -21.6, "ωB97M(2)": -22.3, "CCSD(T)": -21.8}, "spread_across_methods_in_powers_of_ten": 1.0, "in_ωB97M-V": {"set_by": "the products' parting", "ΔH_kJ_per_mol": 359, "log10_of_the_prefactor_of_exp(−ΔH/RT)_per_s": 17.0}}, "300 °C": {"log10_of_the_rate_per_s": {"ωB97M-V": -15.7, "PBE0-D3(BJ)": -14.8, "r²SCAN-D4": -14.9, "ωB97M(2)": -15.4, "CCSD(T)": -15.0}, "spread_across_methods_in_powers_of_ten": 0.9, "in_ωB97M-V": {"set_by": "the products' parting", "ΔH_kJ_per_mol": 359, "log10_of_the_prefactor_of_exp(−ΔH/RT)_per_s": 17.0}}, "400 °C": {"log10_of_the_rate_per_s": {"ωB97M-V": -10.8, "PBE0-D3(BJ)": -10.1, "r²SCAN-D4": -10.1, "ωB97M(2)": -10.6, "CCSD(T)": -10.2}, "spread_across_methods_in_powers_of_ten": 0.7, "in_ωB97M-V": {"set_by": "the products' parting", "ΔH_kJ_per_mol": 359, "log10_of_the_prefactor_of_exp(−ΔH/RT)_per_s": 17.0}}}, "species": [{"species": "InFCl2", "name": "dichlorofluoroindium", "formula": "Cl2FIn", "spin": "singlet", "starts_relaxed": {"by the learned potential": 16, "by DFT, until clearly higher": 3}, "in_PBE0-D3(BJ)": {"bonds_to_the_centre": [{"ligand": "F", "count": 1, "distances_Å": {"In–F": 1.927}, "bond_order": 0.64, "relaxed_force_constant_N_per_m": 360, "ligand's_intrinsic_charge_e": -0.59}, {"ligand": "Cl", "count": 2, "distances_Å": {"In–Cl": 2.287}, "bond_order": 0.95, "relaxed_force_constant_N_per_m": 238, "ligand's_intrinsic_charge_e": -0.34}], "angles_degrees": {"Cl–In–Cl": [125], "Cl–In–F": [118]}, "centre's_charge_e": {"intrinsic": 1.26, "Bader": 1.77}, "dipole_moment_D": 1.02, "highest_filled_level_eV": -9.65, "orbital_gap_eV": 6.61, "zero_point_energy_kJ_per_mol": 10.2, "entropy_at_298_K_J_per_mol_K": 337, "strongest_harmonic_infrared_bands_[cm⁻¹,km/mol]": [[117, 49], [364, 8], [406, 73], [614, 86]], "atoms_Å": "In 0.000 0.000 0.000; F 0.511 -1.178 -1.437; Cl -0.001 2.247 -0.423; Cl -0.561 -0.954 2.001"}}, {"species": "InFCl", "name": "chlorofluoroindium", "formula": "ClFIn", "spin": "doublet", "⟨S²⟩_in_ωB97M-V": 0.755, "starts_relaxed": {"by the learned potential": 8, "by DFT, until clearly higher": 3}, "in_PBE0-D3(BJ)": {"bonds_to_the_centre": [{"ligand": "F", "count": 1, "distances_Å": {"In–F": 1.957}, "bond_order": 0.67, "relaxed_force_constant_N_per_m": 303, "ligand's_intrinsic_charge_e": -0.59}, {"ligand": "Cl", "count": 1, "distances_Å": {"In–Cl": 2.35}, "bond_order": 0.97, "relaxed_force_constant_N_per_m": 178, "ligand's_intrinsic_charge_e": -0.35}], "angles_degrees": {"Cl–In–F": [118]}, "centre's_charge_e": {"intrinsic": 0.94, "Bader": 1.26}, "centre's_intrinsic_spin_population": 0.71, "dipole_moment_D": 2.91, "highest_filled_level_eV": -7.36, "orbital_gap_eV": 2.81, "zero_point_energy_kJ_per_mol": 6.0, "entropy_at_298_K_J_per_mol_K": 307, "strongest_harmonic_infrared_bands_[cm⁻¹,km/mol]": [[104, 12], [334, 42], [563, 91]], "atoms_Å": "In 0.000 0.000 0.000; F -1.831 -0.488 0.490; Cl 1.185 -1.443 -1.428"}}, {"species": "Cl", "name": "chlorine atom", "formula": "Cl", "smiles": "[Cl]", "spin": "doublet", "⟨S²⟩_in_ωB97M-V": 0.752}], "run_times": ["search over shapes, conformers and spins, with the learned potential OrbMol-v2, 2 runs (3 to 4 atoms): 10 to 22 s each on 4 vCPUs (AMD EPYC).", "PBE0-D3(BJ) relaxations and vibrations, in the DFT code, 3 runs (1 to 4 atoms): 5 to 149 s each on 4 vCPUs (AMD EPYC, Intel Xeon).", "single points in four functionals, with PBE0's charges and bond orders, in the DFT code, 3 runs (1 to 4 atoms): 7 to 61 s each on 4 vCPUs (AMD EPYC, Intel Xeon).", "PBE0 single points without and with spin–orbit coupling, in the DFT code, 3 runs (2 to 4 atoms): 3 to 22 s each on 4 vCPUs (AMD EPYC).", "CCSD(T) in a triple-zeta basis, and MP2 in a quadruple-zeta one, in the DFT code, 2 runs (3 to 4 atoms): 18 to 23 s each on 8 vCPUs (AMD EPYC).", "CCSD(T) in a triple-zeta basis, and MP2 in a quadruple-zeta one, in the DFT code (1 atoms): 4 s on 4 vCPUs (AMD EPYC).", "PBE0-D3(BJ) single points of the two unrelaxed fragments, in the DFT code (3 atoms): 6 s on 4 vCPUs (AMD EPYC)."]}